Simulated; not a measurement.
{"formula": "RhSnSbO6", "space_group": "P4_2nm", "property": "elastic stiffness", "method": {"name": "r²SCAN, from the stresses under strains of about 1% with the atoms relaxed, at 0 K", "program": "dft", "known_error": "In our tests of r²SCAN on semiconductors and insulators without moments, the bulk modulus was typically 6% from the measured one (167 crystals), and the shear modulus 4%, mostly too high (57)."}, "notes": ["The constants are the independent ones, in Voigt's notation, with x along a and y in the plane of a and b.", "The first three moduli are a polycrystal's, as Hill's means of Reuss's and Voigt's bounds, and they give the sound speeds and the Debye temperature. The hydrostatic bulk modulus is a single crystal's, in the limit of zero pressure. The minimum conductivity is Cahill's estimate of what vibrations alone would carry in the same solid fully disordered, at high temperature, and isn't the crystal's.", "An elastically stable crystal can still have unstable vibrations.", "The values leave out spin–orbit coupling.", "The remaining notes are on the crystal's structure and ground state.", "In our tests on compounds of Rh, Ir, Pd, Pt or Au with oxygen or a halogen, the gap in r²SCAN was typically 30 to 50% narrower than HSE06's, which may itself be too wide."], "caution": "Some of these results are doubtful; see the notes after them.", "structure": {"cell": {"a": 4.673, "c": 9.451}, "sites": [["Rh", "2a", 0, 0, 0], ["Sn", "2a", 0, 0, 0.3331], ["Sb", "2a", 0, 0, 0.6657], ["O", "4c", 0.1891, 0.1891, 0.8299], ["O", "4c", 0.193, 0.193, 0.5037], ["O", "4c", 0.1972, 0.1972, 0.1659]], "relaxed_in": "r²SCAN", "starting_structure": "a calculated one from the Alexandria database"}, "values": {"bulk_modulus_GPa": 223, "shear_modulus_GPa": 99.0, "young_modulus_GPa": 259, "poisson_ratio": 0.31, "elastically_stable": true, "elastic_constants_GPa": {"C11": 267, "C12": 202, "C13": 153, "C33": 488, "C44": 102, "C66": 218}, "density_g_per_cm3": 7.07, "hydrostatic_bulk_modulus_GPa": 219, "bulk_modulus_bounds_GPa": [219, 226], "shear_modulus_bounds_GPa": [79.6, 118], "universal_anisotropy_index": 2.5, "bulk_over_shear_modulus": 2.25, "young_moduli_along_x_y_z_GPa": [110, 110, 389], "linear_compressibilities_along_x_y_z_per_TPa": [1.84, 1.84, 0.9], "longitudinal_sound_speed_km_per_s": 7.08, "transverse_sound_speed_km_per_s": 3.74, "mean_sound_speed_km_per_s": 4.18, "debye_temperature_K": 552, "minimum_lattice_thermal_conductivity_W_per_m_K": 1.6}, "ground_state": {"method": "r²SCAN", "program": "dft", "energy_above_hull_meV_per_atom": 2, "magnetic_order": "none"}, "notes_on_the_results": {"notes": ["The crystal is so anisotropic that its polycrystal's shear modulus, and what follows from that, is only a rough guide."]}, "run_times": {"this_property": ["r²SCAN relaxation in a fixed cell for the elastic constants, 5 runs (18 atoms, 100 k-points): from 11 s (3 steps) to 41 s (5 steps) on 16 vCPUs (AMD EPYC), summing to 2.1 min."]}}